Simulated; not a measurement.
{"formula": "Au9InSn2", "space_group": "P-1", "property": "relaxed structure and formation energy", "method": {"name": "r²SCAN", "program": "dft", "known_error": "On alloys and other crystals with few anions or none in our tests, it missed measured formation enthalpies by 0.05 eV per atom and volumes by 1.5% on average. Its competing phases and elements may have used any of our builds. Put on one zero, their energies agreed within 0.13 meV per atom in nine of ten, but about one magnetic run in fifty ended in another state."}, "notes": ["A learned potential took the relaxation's first steps, and DFT finished it. No distortion of lower symmetry was looked for, except any that an order of spins or orbitals brings, so the crystal may be unstable against one.", "The values with spin–orbit coupling rest on a further run, with no atom moved. All the others leave it out.", "The hull is built from a list of measured and predicted phases of these elements, in the same method. Most of those were relaxed by a learned potential and then loosely by DFT, which in a few left the potential's cell as it was.", "In our tests the cohesive energies of 22 transition metals missed by 0.4 eV per atom on average, and a compound carries its elements' errors in proportion.", "The states at the Fermi level are averaged over about 0.1 eV.", "A label such as Au1 counts that element's sites, in the structure's order.", "The formation energy is relative to fcc Au, tetragonal In and grey Sn.", "Our list of phases has no other structure of this formula, so none was compared.", "r²SCAN puts grey tin, the reference for Sn, about 0.1 eV per atom too far below white tin, the metal (against the real difference in Mehl et al., arXiv:2010.07168). So a metal's formation energy can be about 0.1 eV too high for each Sn atom, as our fit to measured intermetallics also finds, with a wide scatter. That changes its energy above the hull only where elemental Sn is a competing phase."], "structure": {"cell": {"a": 5.804, "b": 6.849, "c": 7.184, "alpha": 104.27, "beta": 110.77, "gamma": 106.3}, "sites": [["Au", "1a", 0, 0, 0], ["Au", "2i", 0.016, 0.3023, 0.3676], ["Au", "2i", 0.1686, 0.1691, 0.7203], ["Au", "2i", 0.2481, 0.5847, 0.9921], ["Au", "2i", 0.4748, 0.3865, 0.2734], ["In", "1d", 0.5, 0, 0], ["Sn", "2i", 0.3094, 0.7636, 0.4037]], "relaxed_in": "r²SCAN", "before_relaxation": {"source": "a calculated one from the Alexandria database", "space_group": "P-1", "cell": {"a": 5.72, "b": 6.837, "c": 7.374, "alpha": 103.54, "beta": 109.35, "gamma": 106.58}, "sites": [["Au", "1a", 0, 0, 0], ["Au", "2i", 0.0085, 0.3047, 0.3616], ["Au", "2i", 0.1747, 0.1632, 0.7087], ["Au", "2i", 0.2522, 0.569, 0.9895], ["Au", "2i", 0.4842, 0.3823, 0.2826], ["In", "1d", 0.5, 0, 0], ["Sn", "2i", 0.3098, 0.7618, 0.3897]]}}, "values": {"formation_energy_eV_per_atom": -0.045, "energy_above_hull_meV_per_atom": 48, "cohesive_energy_eV_per_atom": 3.35, "band_gap_eV": 0.0, "states_at_fermi_level_per_eV_per_atom": 0.29, "unenhanced_sommerfeld_coefficient_mJ_per_K2_per_mol_of_atoms": 0.69, "density_g_per_cm3": 14.92, "volume_Å3_per_atom": 19.7, "magnetic_order": "none", "formation_energy_with_spin_orbit_eV_per_atom": -0.041, "band_gap_with_spin_orbit_eV": 0.0, "states_at_fermi_level_with_spin_orbit_per_eV_per_atom": 0.3, "dimensions_of_bonding": 3, "is_polar": false, "nearest_neighbours_Å": {"Au–Sn": 2.76, "Au–In": 2.79, "Au–Au": 2.82}, "neighbours": {"Au1": "8 Au (6 at 2.82 to 2.88 and 2 at 3.53 Å) and 2 In at 2.90 Å", "Au2": "8 Au at 2.84 to 3.22 Å, 1 In at 2.91 Å and 2 Sn at 2.92 and 3.03 Å", "Au3": "2 Sn at 2.81 and 3.39 Å, 7 Au at 2.83 to 3.14 Å and 1 In at 2.96 Å", "Au4": "2 Sn at 2.76 and 3.17 Å, 1 In at 2.79 Å and 8 Au (6 at 2.83 to 2.95 and 2 at 3.41 to 3.53 Å)", "Au5": "2 Sn at 2.80 and 3.05 Å, 8 Au at 2.82 to 3.22 Å and 1 In at 2.96 Å", "In": "10 Au at 2.79 to 2.96 Å", "Sn": "8 Au at 2.76 to 3.39 Å and 1 Sn at 2.98 Å"}, "shortest_distances_of_other_pairs_Å": {"In–Sn": 3.8}, "lowest_mixture_of_other_formulas": [{"formula": "Au", "share_of_atoms": 0.5}, {"formula": "Au2InSn", "space_group": "P2_1/m", "share_of_atoms": 0.333, "formation_energy_eV_per_atom": -0.214, "structure_is_from": "Alexandria"}, {"formula": "AuSn", "space_group": "P6_3/mmc", "share_of_atoms": 0.167, "formation_energy_eV_per_atom": -0.13, "structure_is_from": "the Materials Project"}], "energy_above_that_mixture_meV_per_atom": 48}, "notes_on_the_results": {"notes": ["No lower state came from starting with parallel spins."]}, "run_times": {"relaxation_and_ground_state": ["The learned potential PET-MAD, first guess at the structure, which DFT may not use (12 atoms): 16 s on 4 vCPUs (AMD EPYC).", "r²SCAN single point (12 atoms, 36 k-points, spin-polarised): 86 s on 4 vCPUs (Intel Xeon).", "r²SCAN single point, 4 runs (12 atoms): from 11 s (150 k-points, spin-polarised, light settings) to 44 s (420 k-points) on 16 vCPUs, summing to 80 s.", "r²SCAN relaxation, 2 runs (12 atoms): 23 s (175 k-points, 7 steps) and 42 s (420 k-points, 6 steps) on 16 vCPUs (AMD EPYC).", "r²SCAN single point with band energies (12 atoms, 210 k-points, bands at 535 k-points): 25 s on 16 vCPUs (AMD EPYC).", "r²SCAN single point with density of states (12 atoms, 80 k-points, 640-point k-mesh for the density of states): 11 s on 16 vCPUs (AMD EPYC).", "r²SCAN+SOC single point with density of states (12 atoms, 80 k-points, 640-point k-mesh for the density of states): 78 s on 16 vCPUs (AMD EPYC).", "Together these used 76 vCPU-minutes."]}}